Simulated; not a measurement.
{"series": "The ions of CoH₃₋ₙClₙ, in the gas", "what_changes": "the number of H ligands that Cl replaces, n", "about": "These values are gathered from the members' own records, and the series may have further members that aren't given here. A pair of members is compared in the methods that have both. The methods disagree on it if two put it in opposite orders, each by more than any stated margin, and it's otherwise too close to tell if one is within that margin. Signs are counted likewise. A percentage is null where the mean size is within the margin. Agreement between methods doesn't show that they're right.", "quantities": [{"quantity": "the vertical ionisation energy, in eV", "methods_and_checks": ["Single points in PySCF, in a triple-zeta basis with diffuse functions (quadruple zeta for CCSD(T)), on ωB97X-D3(BJ) structures, with a shared spin–orbit shift and, unless the value is vertical, zero-point energy. A member may never have been made. The check that follows covers only the members that are marked as within it. On 24 measured vertical ionisation energies of transition metals' compounds (d⁰ and d¹⁰ halides and oxides, metallocenes and two carbonyls), ωB97M-V is off by a mean of 0.22 eV (2.3%), which passes the limit of 5% that was set beforehand, as do its trends."], "members": [{"member": "CoH2Cl", "note": "The methods disagree on the spin of CoH2Cl: the quintet is lower in PBE0-D3(BJ), by up to 0.13 eV. The relaxed CoH2Cl is taken as the singlet in every method. The double hybrid lies 0.68 eV outside the other functionals' range for this value. Either side may be wrong, as where one determinant describes a species badly. Its own record has more doubts.", "ωB97M-V": 9.6, "PBE0-D3(BJ)": 9.33, "r²SCAN-D4": 9.23, "B2GP-PLYP-D3(BJ)": 10.28, "CCSD(T)": 9.61}, {"member": "CoHCl2", "note": "In the reference determinant of CCSD(T), CoHCl2 is a mixture of spins (⟨S²⟩ is 2.32, against 2.00 for a pure triplet), which makes CCSD(T) and B2GP-PLYP-D3(BJ) less sure.", "ωB97M-V": 10.48, "PBE0-D3(BJ)": 10.15, "r²SCAN-D4": 9.78, "B2GP-PLYP-D3(BJ)": 10.26, "CCSD(T)": 10.22}, {"member": "CoCl3", "ωB97M-V": 11.4, "PBE0-D3(BJ)": 11.08, "r²SCAN-D4": 10.67, "B2GP-PLYP-D3(BJ)": 11.5, "CCSD(T)": 11.28}], "agreement": {"margin": 0.05, "all methods": {"on_each_member's_sign": {"agree": 3, "disagree": 0}, "on_each_pair's_order": {"agree": 2, "disagree": 0, "too_close_to_tell": 1}}, "PBE0-D3(BJ) against ωB97M-V": {"on_each_member's_sign": {"agree": 3, "disagree": 0}, "on_each_pair's_order": {"agree": 3, "disagree": 0}, "mean_difference": -0.307, "mean_absolute_difference_as_percent_of_the_mean_size": 2.9, "mean_absolute_difference_in_changes_between_members_as_percent_of_their_mean_size": 3.3}, "r²SCAN-D4 against ωB97M-V": {"on_each_member's_sign": {"agree": 3, "disagree": 0}, "on_each_pair's_order": {"agree": 3, "disagree": 0}, "mean_difference": -0.6, "mean_absolute_difference_as_percent_of_the_mean_size": 5.7, "mean_absolute_difference_in_changes_between_members_as_percent_of_their_mean_size": 20.0}, "B2GP-PLYP-D3(BJ) against ωB97M-V": {"on_each_member's_sign": {"agree": 3, "disagree": 0}, "on_each_pair's_order": {"agree": 2, "disagree": 0, "too_close_to_tell": 1}, "mean_difference": 0.187, "mean_absolute_difference_as_percent_of_the_mean_size": 3.2, "mean_absolute_difference_in_changes_between_members_as_percent_of_their_mean_size": 50.0}, "CCSD(T) against ωB97M-V": {"on_each_member's_sign": {"agree": 3, "disagree": 0}, "on_each_pair's_order": {"agree": 3, "disagree": 0}, "mean_difference": -0.123, "mean_absolute_difference_as_percent_of_the_mean_size": 1.2, "mean_absolute_difference_in_changes_between_members_as_percent_of_their_mean_size": 15.0}}}, {"quantity": "the adiabatic ionisation energy, in eV", "methods_and_checks": ["Single points in PySCF, in a triple-zeta basis with diffuse functions (quadruple zeta for CCSD(T)), on ωB97X-D3(BJ) structures, with a shared spin–orbit shift and, unless the value is vertical, zero-point energy. A member may never have been made. Each ion has the lowest form that any start reached. Other isomers weren't searched for, and may lie lower. The check that follows covers only the members that are marked as within it. On 23 measured adiabatic ionisation energies of transition metals' compounds (small oxides, carbonyls, Cp compounds and three monofluorides), ωB97M-V is off by a mean of 0.22 eV (2.9%), which passes the limit of 5% that was set beforehand, as do its trends."], "members": [{"member": "CoH2Cl", "note": "CoH2Cl⁺ has 1 new H–H contact at a bonding distance (0.78 Å). So this value isn't comparable with an intact ion's. The methods disagree on the spin of CoH2Cl: the quintet is lower in PBE0-D3(BJ), by up to 0.13 eV. The relaxed CoH2Cl is taken as the singlet in every method. CCSD(T) is unsure, since its triples move it by 0.70 eV for this value. Its own record has more doubts.", "ωB97M-V": 6.92, "PBE0-D3(BJ)": 6.68, "r²SCAN-D4": 7.25, "B2GP-PLYP-D3(BJ)": 7.14, "CCSD(T)": 7.25}, {"member": "CoHCl2", "note": "CoHCl2⁺ has 1 stretched or broken Co–H bond (2.89 Å) and 1 new Cl–H contact at a bonding distance (1.29 Å). So this value isn't comparable with an intact ion's. In the reference determinant of CCSD(T), CoHCl2 is a mixture of spins (⟨S²⟩ is 2.32, against 2.00 for a pure triplet), which makes CCSD(T) and B2GP-PLYP-D3(BJ) less sure.", "ωB97M-V": 8.09, "PBE0-D3(BJ)": 8.12, "r²SCAN-D4": 8.63, "B2GP-PLYP-D3(BJ)": 7.89, "CCSD(T)": 8.29}, {"member": "CoCl3", "note": "CoCl3⁺ has 1 new Cl–Cl contact at a bonding distance (2.00 Å). So this value isn't comparable with an intact ion's. In r²SCAN-D4 the adiabatic ionisation energy is above the vertical one, by up to 0.81 eV in electronic energy, which a method's own lowest structures and states couldn't give. These are single points on ωB97X-D3(BJ)'s, so at least one of the two values is poor there. In r²SCAN-D4, CoCl3⁺ slid away from the electronic state that it started in.", "ωB97M-V": 10.55, "PBE0-D3(BJ)": 10.81, "r²SCAN-D4": 11.45, "B2GP-PLYP-D3(BJ)": 10.74, "CCSD(T)": 10.87}], "agreement": {"margin": 0.05, "all methods": {"on_each_member's_sign": {"agree": 3, "disagree": 0}, "on_each_pair's_order": {"agree": 3, "disagree": 0}}, "PBE0-D3(BJ) against ωB97M-V": {"on_each_member's_sign": {"agree": 3, "disagree": 0}, "on_each_pair's_order": {"agree": 3, "disagree": 0}, "mean_difference": 0.0167, "mean_absolute_difference_as_percent_of_the_mean_size": 2.1, "mean_absolute_difference_in_changes_between_members_as_percent_of_their_mean_size": 13.8}, "r²SCAN-D4 against ωB97M-V": {"on_each_member's_sign": {"agree": 3, "disagree": 0}, "on_each_pair's_order": {"agree": 3, "disagree": 0}, "mean_difference": 0.59, "mean_absolute_difference_as_percent_of_the_mean_size": 6.9, "mean_absolute_difference_in_changes_between_members_as_percent_of_their_mean_size": 15.7}, "B2GP-PLYP-D3(BJ) against ωB97M-V": {"on_each_member's_sign": {"agree": 3, "disagree": 0}, "on_each_pair's_order": {"agree": 3, "disagree": 0}, "mean_difference": 0.07, "mean_absolute_difference_as_percent_of_the_mean_size": 2.4, "mean_absolute_difference_in_changes_between_members_as_percent_of_their_mean_size": 11.6}, "CCSD(T) against ωB97M-V": {"on_each_member's_sign": {"agree": 3, "disagree": 0}, "on_each_pair's_order": {"agree": 3, "disagree": 0}, "mean_difference": 0.283, "mean_absolute_difference_as_percent_of_the_mean_size": 3.3, "mean_absolute_difference_in_changes_between_members_as_percent_of_their_mean_size": 3.6}}}, {"quantity": "the adiabatic electron affinity, in eV", "methods_and_checks": ["Single points in PySCF, in a triple-zeta basis with diffuse functions (quadruple zeta for CCSD(T)), on ωB97X-D3(BJ) structures, with a shared spin–orbit shift and, unless the value is vertical, zero-point energy. A member may never have been made. Each ion has the lowest form that any start reached. Other isomers weren't searched for, and may lie lower. The check that follows covers only the members that are marked as within it. On 36 measured adiabatic electron affinities of transition metals' compounds (mostly oxides and carbonyls, with only two halides), ωB97M-V is off by a mean of 0.20 eV (9.8%), which passes the limit of 12% that was set beforehand, as do its trends."], "members": [{"member": "CoH2Cl", "note": "The methods disagree on the spin of CoH2Cl: the quintet is lower in PBE0-D3(BJ), by up to 0.13 eV. The relaxed CoH2Cl is taken as the singlet in every method. ωB97M-V is 0.38 eV from CCSD(T) for this value, so the main value is unsure. Its own record has more doubts.", "ωB97M-V": 3.43, "PBE0-D3(BJ)": 3.53, "r²SCAN-D4": 3.08, "B2GP-PLYP-D3(BJ)": 3.01, "CCSD(T)": 3.05}, {"member": "CoHCl2", "note": "In the reference determinant of CCSD(T), CoHCl2 is a mixture of spins (⟨S²⟩ is 2.32, against 2.00 for a pure triplet), which makes CCSD(T) and B2GP-PLYP-D3(BJ) less sure.", "ωB97M-V": 3.4, "PBE0-D3(BJ)": 3.25, "r²SCAN-D4": 2.92, "B2GP-PLYP-D3(BJ)": 3.53, "CCSD(T)": 3.21}, {"member": "CoCl3", "ωB97M-V": 4.62, "PBE0-D3(BJ)": 4.29, "r²SCAN-D4": 3.75, "B2GP-PLYP-D3(BJ)": 4.54, "CCSD(T)": 4.41}], "agreement": {"margin": 0.05, "all methods": {"on_each_member's_sign": {"agree": 3, "disagree": 0}, "on_each_pair's_order": {"agree": 2, "disagree": 1}}, "PBE0-D3(BJ) against ωB97M-V": {"on_each_member's_sign": {"agree": 3, "disagree": 0}, "on_each_pair's_order": {"agree": 2, "disagree": 0, "too_close_to_tell": 1}, "mean_difference": -0.127, "mean_absolute_difference_as_percent_of_the_mean_size": 5.1, "mean_absolute_difference_in_changes_between_members_as_percent_of_their_mean_size": 35.2}, "r²SCAN-D4 against ωB97M-V": {"on_each_member's_sign": {"agree": 3, "disagree": 0}, "on_each_pair's_order": {"agree": 2, "disagree": 0, "too_close_to_tell": 1}, "mean_difference": -0.567, "mean_absolute_difference_as_percent_of_the_mean_size": 14.8, "mean_absolute_difference_in_changes_between_members_as_percent_of_their_mean_size": 42.6}, "B2GP-PLYP-D3(BJ) against ωB97M-V": {"on_each_member's_sign": {"agree": 3, "disagree": 0}, "on_each_pair's_order": {"agree": 2, "disagree": 0, "too_close_to_tell": 1}, "mean_difference": -0.123, "mean_absolute_difference_as_percent_of_the_mean_size": 5.5, "mean_absolute_difference_in_changes_between_members_as_percent_of_their_mean_size": 45.1}, "CCSD(T) against ωB97M-V": {"on_each_member's_sign": {"agree": 3, "disagree": 0}, "on_each_pair's_order": {"agree": 2, "disagree": 0, "too_close_to_tell": 1}, "mean_difference": -0.26, "mean_absolute_difference_as_percent_of_the_mean_size": 6.8, "mean_absolute_difference_in_changes_between_members_as_percent_of_their_mean_size": 15.6}}}, {"quantity": "the peak of the total cross section for ionisation by electrons, in Å²", "methods_and_checks": ["The binary-encounter-Bethe (BEB) model, on PySCF's Hartree–Fock orbitals with its threshold moved to DFT's ionisation energy, or on G₀W₀'s levels from ωB97X-D3(BJ). Both have core potentials beyond Ne. On 1 measured peak cross section of a transition metal's compound, BEB on Hartree–Fock's levels is off by 0.30 Å² (2.0%), but that is too few to judge."], "members": [{"member": "CoH2Cl", "note": "The methods disagree on the spin of CoH2Cl: the quintet is lower in PBE0-D3(BJ), by up to 0.13 eV. The relaxed CoH2Cl is taken as the singlet in every method. One start of CoH2Cl rearranged or fell apart, and ended 2.0 eV lower in the search's def2-SVP. The values are for the intact form.", "BEB on Hartree–Fock's levels": 7.56, "BEB on G₀W₀'s levels": 7.82}, {"member": "CoHCl2", "note": "In the reference determinant of CCSD(T), CoHCl2 is a mixture of spins (⟨S²⟩ is 2.32, against 2.00 for a pure triplet), which makes CCSD(T) and B2GP-PLYP-D3(BJ) less sure.", "BEB on Hartree–Fock's levels": 9.27, "BEB on G₀W₀'s levels": 10.1}, {"member": "CoCl3", "BEB on Hartree–Fock's levels": 11.3, "BEB on G₀W₀'s levels": 12.7}], "agreement": {"BEB on G₀W₀'s levels against BEB on Hartree–Fock's levels": {"on_each_member's_sign": {"agree": 3, "disagree": 0}, "on_each_pair's_order": {"agree": 3, "disagree": 0}, "mean_difference": 0.83, "mean_absolute_difference_as_percent_of_the_mean_size": 8.9, "mean_absolute_difference_in_changes_between_members_as_percent_of_their_mean_size": 30.5}}}, {"quantity": "the mean static electronic polarisability, in Å³", "methods_and_checks": ["ωB97M-V without its VV10 term, in PySCF, with all electrons in x2c-TZVPPall and diffuse functions. The polarisability is the electronic part alone, from the dipole in small static fields. The check that follows covers only the members that are marked as within it. On 16 measured polarisabilities (of hydrides, halides, three metallocenes and OsO4), ωB97M-V is off by a mean of 0.31 Å³ (3.6%), which passes the limit of 6% that was set beforehand, as do its trends."], "members": [{"member": "CoH2Cl", "note": "The methods disagree on the spin of CoH2Cl: the quintet is lower in PBE0-D3(BJ), by up to 0.13 eV. The relaxed CoH2Cl is taken as the singlet in every method. One start of CoH2Cl rearranged or fell apart, and ended 2.0 eV lower in the search's def2-SVP. The values are for the intact form.", "ωB97M-V": 6.74}, {"member": "CoHCl2", "note": "In the reference determinant of CCSD(T), CoHCl2 is a mixture of spins (⟨S²⟩ is 2.32, against 2.00 for a pure triplet), which makes CCSD(T) and B2GP-PLYP-D3(BJ) less sure.", "ωB97M-V": 8.96}, {"member": "CoCl3", "ωB97M-V": 12.1}]}]}